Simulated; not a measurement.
{"material": "In(101) on TaN(11−20) (ε-TaN structure)", "family": "metal films on conducting carbides and nitrides", "design": {"metal": "In(101)", "substrate": "epsilon-TaN(11-20)"}, "interface": "In(101) on TaN(11−20) (ε-TaN structure)", "metal_structure": "body-centred tetragonal", "model": "A clean film on a clean face, at 0 K. It is strained to a common cell with at least six of its atoms to a layer, and never to a smaller one or a multiple of that, even where the two lattices match, so it usually meets the face at many different sites. The work of adhesion is the work to part them, or twice the metal's surface energy if that is less. The contact angle follows from it by the Young–Dupré equation.", "method": "r²SCAN+rVV10 with PAW at 450 eV, in the DFT code. The learned potential PET-MAD searched for the face's reconstruction and the film's placing, and DFT relaxed the lowest that it found, with the ceramic's lower half held and the film's outer layers rigid. There is no dipole correction. Each material's crystal and surface energy, and an insulator's band edges, were calculated once beforehand, and aren't among this design's timed runs.", "check_against_measurements": {"summary": "The work of adhesion was compared with published wetting, mostly read at second hand (Samsonov 1980, Xiao 1996, Nicholas 1998, Frage 2002, and others). Nearly all is of liquid drops, whose works were divided by 0.78, the median ratio of the liquids' measured tensions to the calculated surface energies. Only six pairs on these crystals were scored, too few for a verdict. Changes between Ag, Cu, Co and Ni on TiN were 0.89 J/m² off, against 1.68 for predicting none. The one change of substrate was 2.7 J/m² off, against a single doubtful angle for Co on ZrN, so the least change is supported only for a change of metal. On TiN and TiC, Ag, Cu, Co and Sn came out 0.5 to 1.2 J/m² too high. Pairs that reacted in the laboratory or were disputed were left out, though some are allowed here, such as Co on TiC. The angle was not scored, and the height is unchecked. Those six are all on the rock salt structure. Two that were found later, Cu on Mo₂C and Ag on Ti₂SnC, were missed by 0.1 and 0.2 J/m². The second was calculated to wet fully, so its value is just twice silver's surface energy. The other structures are unchecked, as are films of Sb, Bi and compounds.", "properties": {"work of adhesion": {"bar": "missed, with an error in a change of 1.30 J/m² where at most 0.45 was allowed, on 4 independent changes where 8 were needed", "least_change_taken_as_resolved": "1.5 J/m²"}}}, "work_of_adhesion_J_per_m2": 1.03, "work_to_part_J_per_m2": 1.12, "work_to_part_before_sides_relax_J_per_m2": 1.39, "work_to_part_by_PET_MAD_J_per_m2": 0.74, "given_back_as_sides_relax_J_per_m2": {"film": 0.18, "ceramic": 0.09}, "contact_angle_degrees": 0, "metal_surface_energy_J_per_m2": 0.52, "ceramic_surface_energy_mean_of_both_faces_J_per_m2": 2.79, "first_layer_above_highest_ceramic_atom_angstrom": 2.3, "first_layer_to_nearest_ceramic_atom": {"In–Ta": {"least_angstrom": 3.38, "mean_angstrom": 3.54, "film_atoms": 11, "film_atoms_near_the_least": 11, "near_means_within_angstrom": 0.35}, "In–N": {"least_angstrom": 2.32, "mean_angstrom": 2.39, "film_atoms": 11, "film_atoms_near_the_least": 11, "near_means_within_angstrom": 0.35}}, "in_the_top_angstrom_of_a_cell_of_the_bare_face": "3 N and 3 Ta", "area_angstrom2": 104.4, "film_principal_strains": [0.0124, -0.013], "angle_as_laid_between_film_shortest_in_plane_bond_and_face_shortest_repeat_degrees": 90.0, "k_mesh": [5, 2, 1], "crystals": ["TaN is indexed in P-62m, with a = 5.189 Å, c = 2.904 Å, as DFT relaxed it. It started from the Crystallography Open Database's entry 2106407, which PET-MAD relaxed first."], "structure_relaxed_by_PET_MAD": {"cell_angstrom": [[0.0, -5.809, 0.0], [17.975, -2.904, 0.0], [0.0, 0.0, 30.943]], "elements": ["Ta", "Ta", "Ta", "Ta", "Ta", "Ta", "Ta", "Ta", "Ta", "Ta", "Ta", "Ta", "N", "N", "N", "N", "N", "N", "N", "N", "N", "N", "N", "N", "Ta", "Ta", "Ta", "Ta", "Ta", "Ta", "Ta", "Ta", "Ta", "Ta", "Ta", "Ta", "N", "N", "N", "N", "N", "N", "N", "N", "N", "N", "N", "N", "Ta", "Ta", "Ta", "Ta", "Ta", "Ta", "Ta", "Ta", "Ta", "Ta", "Ta", "Ta", "N", "N", "N", "N", "N", "N", "N", "N", "N", "N", "N", "N", "Ta", "Ta", "Ta", "Ta", "Ta", "Ta", "Ta", "Ta", "Ta", "Ta", "Ta", "Ta", "N", "N", "N", "N", "N", "N", "N", "N", "N", "N", "N", "N", "In", "In", "In", "In", "In", "In", "In", "In", "In", "In", "In", "In", "In", "In", "In", "In", "In", "In", "In", "In", "In", "In", "In", "In", "In", "In", "In", "In", "In", "In", "In", "In", "In", "In", "In", "In", "In", "In", "In", "In", "In", "In", "In", "In"], "positions_angstrom": [[6.163, -4.356, 6.363], [6.163, -1.452, 6.363], [15.151, -4.356, 6.363], [15.151, -7.261, 6.363], [8.986, -5.808, 6.491], [8.986, -2.904, 6.491], [17.973, -5.808, 6.491], [17.973, -2.904, 6.491], [2.821, -4.357, 6.363], [2.821, -1.453, 6.363], [11.808, -4.357, 6.363], [11.808, -7.261, 6.363], [4.492, -5.809, 6.464], [4.492, -2.904, 6.464], [13.48, -5.809, 6.464], [13.48, -2.904, 6.464], [1.724, -5.809, 5.5], [1.724, -2.905, 5.5], [10.712, -5.809, 5.5], [10.712, -2.905, 5.5], [7.26, -5.808, 5.5], [7.26, -2.904, 5.5], [16.247, -5.808, 5.5], [16.247, -2.904, 5.5], [1.539, -4.357, 8.846], [1.539, -1.452, 8.846], [10.526, -4.357, 8.846], [10.526, -7.261, 8.846], [4.494, -5.809, 8.682], [4.494, -2.904, 8.682], [13.481, -5.809, 8.682], [13.481, -2.904, 8.682], [7.448, -4.357, 8.845], [7.448, -1.453, 8.845], [16.435, -4.357, 8.845], [16.435, -7.261, 8.845], [8.987, -5.809, 9.249], [8.987, -2.905, 9.249], [17.975, -5.809, 9.249], [17.975, -2.905, 9.249], [6.259, -5.808, 9.819], [6.259, -2.904, 9.819], [15.246, -5.808, 9.819], [15.246, -2.904, 9.819], [2.729, -5.808, 9.819], [2.729, -2.904, 9.819], [11.716, -5.808, 9.819], [11.716, -2.904, 9.819], [5.994, -4.355, 11.399], [5.994, -1.451, 11.399], [14.981, -4.357, 11.396], [14.981, -7.257, 11.396], [8.982, -5.808, 11.335], [8.984, -2.904, 11.335], [-0.01, -2.904, 11.335], [-0.008, 0.001, 11.332], [2.981, -4.354, 11.399], [2.981, -1.451, 11.4], [11.972, -4.356, 11.397], [11.972, -7.258, 11.397], [4.487, -5.809, 12.243], [4.49, -2.904, 12.243], [13.478, -5.808, 12.238], [13.478, -2.904, 12.235], [1.716, -5.806, 12.359], [1.716, -2.902, 12.363], [10.71, -5.807, 12.362], [10.713, -2.902, 12.361], [7.256, -5.808, 12.364], [7.259, -2.905, 12.362], [16.242, -5.807, 12.364], [16.242, -2.905, 12.355], [1.514, -4.355, 13.934], [1.514, -1.445, 13.932], [10.515, -4.352, 13.931], [10.516, -7.26, 13.932], [4.487, -4.356, 13.978], [4.486, -1.449, 13.98], [13.485, -4.344, 13.983], [13.486, -7.266, 13.979], [7.456, -4.354, 13.931], [7.456, -1.45, 13.929], [16.432, -4.342, 13.936], [16.432, -7.266, 13.934], [8.971, -5.81, 14.581], [9.0, -2.905, 14.579], [-0.002, -2.899, 14.591], [-0.021, 0.008, 14.578], [5.955, -5.807, 14.669], [5.98, -2.901, 14.671], [14.953, -5.807, 14.674], [14.949, -2.906, 14.671], [2.995, -5.81, 14.668], [3.017, -2.908, 14.672], [11.991, -5.807, 14.676], [12.008, -2.9, 14.67], [18.052, -11.545, 16.928], [17.078, -8.659, 16.872], [14.954, -11.738, 16.977], [21.141, -11.706, 17.008], [20.43, -8.797, 17.02], [24.246, -11.577, 17.009], [23.659, -8.673, 17.028], [27.424, -11.666, 16.918], [26.782, -14.576, 16.926], [12.931, -8.669, 16.913], [29.843, -14.44, 17.002], [16.345, -8.783, 19.954], [14.81, -5.853, 20.072], [13.148, -8.748, 20.053], [19.603, -8.781, 20.083], [18.052, -11.71, 20.045], [22.91, -8.735, 20.087], [21.322, -11.669, 20.102], [26.224, -8.717, 20.053], [24.617, -11.624, 20.104], [29.506, -8.758, 20.085], [27.89, -11.645, 20.027], [16.357, -10.612, 22.744], [14.723, -7.708, 22.744], [13.089, -10.612, 22.744], [19.625, -10.612, 22.744], [17.991, -7.708, 22.744], [22.893, -10.612, 22.744], [21.259, -7.708, 22.744], [26.162, -10.612, 22.744], [24.528, -7.708, 22.744], [29.43, -10.612, 22.744], [27.796, -13.516, 22.744], [17.991, -9.456, 25.443], [16.357, -6.552, 25.443], [14.723, -9.456, 25.443], [21.259, -9.456, 25.443], [19.625, -6.552, 25.443], [24.528, -9.456, 25.443], [22.893, -12.36, 25.443], [27.796, -9.456, 25.443], [26.162, -12.36, 25.443], [13.089, -6.552, 25.443], [29.43, -12.36, 25.443]]}, "structure_relaxed_by_DFT": {"cell_angstrom": [[0.0, -5.809, 0.0], [17.975, -2.904, 0.0], [0.0, 0.0, 30.943]], "elements": ["Ta", "Ta", "Ta", "Ta", "Ta", "Ta", "Ta", "Ta", "Ta", "Ta", "Ta", "Ta", "N", "N", "N", "N", "N", "N", "N", "N", "N", "N", "N", "N", "Ta", "Ta", "Ta", "Ta", "Ta", "Ta", "Ta", "Ta", "Ta", "Ta", "Ta", "Ta", "N", "N", "N", "N", "N", "N", "N", "N", "N", "N", "N", "N", "Ta", "Ta", "Ta", "Ta", "Ta", "Ta", "Ta", "Ta", "Ta", "Ta", "Ta", "Ta", "N", "N", "N", "N", "N", "N", "N", "N", "N", "N", "N", "N", "Ta", "Ta", "Ta", "Ta", "Ta", "Ta", "Ta", "Ta", "Ta", "Ta", "Ta", "Ta", "N", "N", "N", "N", "N", "N", "N", "N", "N", "N", "N", "N", "In", "In", "In", "In", "In", "In", "In", "In", "In", "In", "In", "In", "In", "In", "In", "In", "In", "In", "In", "In", "In", "In", "In", "In", "In", "In", "In", "In", "In", "In", "In", "In", "In", "In", "In", "In", "In", "In", "In", "In", "In", "In", "In", "In"], "positions_angstrom": [[6.163, -4.356, 6.363], [6.163, -1.452, 6.363], [15.151, -4.356, 6.363], [15.151, -7.261, 6.363], [8.986, -5.808, 6.491], [8.986, -2.904, 6.491], [17.973, -5.808, 6.491], [17.973, -2.904, 6.491], [2.821, -4.357, 6.363], [2.821, -1.453, 6.363], [11.808, -4.357, 6.363], [11.808, -7.261, 6.363], [4.492, -5.809, 6.464], [4.492, -2.904, 6.464], [13.48, -5.809, 6.464], [13.48, -2.904, 6.464], [1.724, -5.809, 5.5], [1.724, -2.905, 5.5], [10.712, -5.809, 5.5], [10.712, -2.905, 5.5], [7.26, -5.808, 5.5], [7.26, -2.904, 5.5], [16.247, -5.808, 5.5], [16.247, -2.904, 5.5], [1.539, -4.357, 8.846], [1.539, -1.452, 8.846], [10.526, -4.357, 8.846], [10.526, -7.261, 8.846], [4.494, -5.809, 8.682], [4.494, -2.904, 8.682], [13.481, -5.809, 8.682], [13.481, -2.904, 8.682], [7.448, -4.357, 8.845], [7.448, -1.453, 8.845], [16.435, -4.357, 8.845], [16.435, -7.261, 8.845], [8.987, -5.809, 9.249], [8.987, -2.905, 9.249], [17.975, -5.809, 9.249], [17.975, -2.905, 9.249], [6.259, -5.808, 9.819], [6.259, -2.904, 9.819], [15.246, -5.808, 9.819], [15.246, -2.904, 9.819], [2.729, -5.808, 9.819], [2.729, -2.904, 9.819], [11.716, -5.808, 9.819], [11.716, -2.904, 9.819], [5.985, -4.355, 11.401], [5.985, -1.451, 11.401], [14.972, -4.357, 11.4], [14.972, -7.259, 11.399], [8.985, -5.807, 11.326], [8.987, -2.903, 11.325], [-0.004, -2.904, 11.327], [-0.002, 0.0, 11.323], [2.998, -4.355, 11.402], [2.998, -1.451, 11.402], [11.987, -4.356, 11.401], [11.987, -7.259, 11.4], [4.49, -5.807, 12.227], [4.492, -2.903, 12.228], [13.48, -5.807, 12.228], [13.48, -2.903, 12.219], [1.73, -5.806, 12.347], [1.73, -2.902, 12.352], [10.719, -5.807, 12.351], [10.722, -2.901, 12.348], [7.251, -5.807, 12.351], [7.254, -2.903, 12.349], [16.238, -5.807, 12.354], [16.239, -2.904, 12.34], [1.524, -4.356, 13.919], [1.525, -1.446, 13.919], [10.521, -4.351, 13.919], [10.523, -7.259, 13.921], [4.489, -4.356, 13.961], [4.489, -1.448, 13.962], [13.488, -4.345, 13.968], [13.488, -7.266, 13.965], [7.453, -4.354, 13.919], [7.453, -1.45, 13.919], [16.431, -4.344, 13.925], [16.432, -7.269, 13.92], [8.97, -5.806, 14.546], [9.002, -2.901, 14.538], [0.006, -2.898, 14.551], [-0.018, 0.006, 14.531], [5.963, -5.806, 14.649], [5.995, -2.902, 14.65], [14.964, -5.808, 14.661], [14.968, -2.908, 14.626], [2.984, -5.805, 14.647], [3.016, -2.902, 14.65], [11.977, -5.8, 14.656], [12.002, -2.897, 14.637], [18.07, -11.544, 16.914], [17.194, -8.677, 16.91], [14.978, -11.973, 16.958], [21.151, -11.62, 17.002], [20.458, -8.715, 17.006], [24.272, -11.61, 17.0], [23.649, -8.707, 17.031], [27.401, -11.615, 16.921], [26.764, -14.524, 16.94], [12.732, -8.657, 16.947], [29.838, -14.426, 16.99], [16.362, -8.737, 19.98], [14.796, -5.801, 20.034], [13.173, -8.727, 20.055], [19.615, -8.733, 20.048], [18.051, -11.649, 20.049], [22.915, -8.721, 20.079], [21.317, -11.639, 20.096], [26.223, -8.724, 20.053], [24.615, -11.626, 20.09], [29.493, -8.734, 20.069], [27.898, -11.628, 20.034], [16.376, -10.634, 22.749], [14.742, -7.73, 22.749], [13.108, -10.634, 22.749], [19.644, -10.634, 22.749], [18.01, -7.73, 22.749], [22.912, -10.634, 22.749], [21.278, -7.73, 22.749], [26.18, -10.634, 22.749], [24.546, -7.73, 22.749], [29.449, -10.634, 22.749], [27.815, -13.538, 22.749], [18.01, -9.478, 25.448], [16.376, -6.574, 25.448], [14.742, -9.478, 25.448], [21.278, -9.478, 25.448], [19.644, -6.574, 25.448], [24.546, -9.478, 25.448], [22.912, -12.382, 25.448], [27.815, -9.478, 25.448], [26.181, -12.382, 25.448], [13.108, -6.574, 25.448], [29.449, -12.382, 25.448]]}, "work_of_adhesion_is_capped": "The calculated work to part is larger than the metal's own work of cohesion, so the work of adhesion is the latter. The work to part is the interface's, and a margin of under about 0.1 J/m² doesn't settle which would break first.", "run_times": ["search of a film's placings with PET-MAD (140 atoms): 125 s on 16 vCPUs (AMD EPYC).", "r²SCAN+rVV10 relaxation of a slab, 5 runs (44 to 140 atoms): 88 to 915 s each on 16 vCPUs (AMD EPYC, Intel Xeon)."]}